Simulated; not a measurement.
{"formula": "Ca2MnTaO6", "space_group": "P2_1/m", "property": "altermagnetism and spin splitting", "method": {"name": "r²SCAN+U (U = 1.7 eV on Mn)", "program": "dft", "known_error": "Its classing of a given order agreed with a second analysis for all 137 antiferromagnets in our tests, so it is as sure as the calculated order and structure."}, "notes": ["The values leave out spin–orbit coupling.", "The remaining notes are on the crystal's structure and ground state.", "A real form can lie above another if it is made at high pressure or temperature. DFT can also misrank two forms, as r²SCAN puts rutile above anatase, and hcp Co above bcc.", "In our tests on oxides, the gap in r²SCAN with a U missed measured ones by 0.5 eV on average, and was about as often too wide as too narrow.", "r²SCAN+U can choose the wrong magnetic order, or give one to a crystal that really has none."], "caution": "The crystal's structure or ground state is in some doubt; see the notes after the results.", "values": {"is_altermagnet": false, "largest_spin_moment_within_a_sphere_μB": 3.39, "best_other_order_less_best_altermagnet_meV_per_magnetic_atom": -17}, "structure": {"cell": {"a": 5.46, "b": 7.622, "c": 5.68, "beta": 94.12}, "sites": [["Ca", "2e", 0.0058, 0.25, 0.4323], ["Ca", "2e", 0.4819, 0.25, 0.9526], ["Mn", "2a", 0, 0, 0], ["Ta", "2d", 0.5, 0, 0.5], ["O", "2e", 0.5977, 0.25, 0.5288], ["O", "2e", 0.9079, 0.25, 0.0242], ["O", "4f", 0.2193, 0.0476, 0.6855], ["O", "4f", 0.296, 0.0481, 0.2025]], "relaxed_in": "r²SCAN+U (U = 1.7 eV on Mn)", "starting_structure": "a calculated one from the Materials Project"}, "ground_state": {"method": "r²SCAN+U", "program": "dft", "energy_above_hull_meV_per_atom": 13, "magnetic_order": "antiferromagnetic"}, "notes_on_the_results": {"notes": ["In the calculated order, spins are parallel out to 5.46 Å, and opposed in all of the Mn–Mn pairs at 5.68 Å and in none at 6.66 Å. The real crystal's pattern can be another.", "It isn't an altermagnet, since a translation takes one spin's atoms to the other's, which makes the two spins' bands the same at every k-point. Of the orders that were searched, the best altermagnet lies 17 meV per Mn higher. That compares the best order of each sort on the structure and k-points of the search's rougher runs, and so leaves out what each gains by relaxing.", "The remaining notes are on the crystal's structure and ground state.", "The crystal lies 13 meV per atom above another structure of this formula, one built by analogy with a form of Ca₂CrTaO₆, in space group P-1."]}}